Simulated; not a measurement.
{"formula": "Na2ZnGe2Se6", "space_group": "I4/mcm", "property": "relaxed structure and ground state", "method": {"name": "optB88-vdW", "program": "VASP 6.6.1", "in_general": "The crystal is relaxed with density functional theory in VASP, a plane-wave PAW code, using optB88-vdW, a nonlocal van der Waals functional, with spin. DFT starts from a learned potential's guess (PET-MAD or PET-OMat) where that lies near the starting structure, and from the starting structure too where the guess goes far. A few collinear magnetic orders are tried wherever a moment survives, and the relaxation keeps the starting symmetry unless such an order lowers it. All this is at 0 K, for perfectly ordered crystals, without zero-point energy, spin–orbit coupling or a Hubbard U. VASP gives the energies, forces and stresses, and our own optimiser moves the atoms and the cell, with the stress corrected for the finite cutoff."}, "structure": {"cell": {"a": 7.808, "c": 18.975}, "sites": [["Na", "8f", 0, 0, 0.117], ["Zn", "4b", 0, 0.5, 0.25], ["Ge", "8g", 0, 0.5, 0.0855], ["Se", "8h", 0.1657, 0.6657, 0], ["Se", "16l", 0.1704, 0.6704, 0.3378]], "relaxed_in": "optB88-vdW", "starting_structure": "a measured one from the Crystallography Open Database", "before_relaxation": {"space_group": "I4/mcm", "cell": {"a": 7.757, "c": 18.734}, "sites": [["Na", "8f", 0, 0, 0.1171], ["Zn", "4b", 0, 0.5, 0.25], ["Ge", "8g", 0, 0.5, 0.0853], ["Se", "8h", 0.1623, 0.6623, 0], ["Se", "16l", 0.1683, 0.6683, 0.3386]]}}, "values": {"volume_Å3_per_atom": 26.29, "density_g_per_cm3": 4.19, "formation_energy_eV_per_atom": -0.623, "band_gap_eV": 1.14, "least_direct_gap_eV": 1.23, "magnetic_order": "none"}, "measured": ["Measured at an unlisted temperature: a = 7.757 Å and c = 18.734 Å (Zhou et al., Dalton Transactions, 2016; COD 7038847). The relaxed volume is 2.6% larger. In the measured cell, the relaxed fractional coordinates put every atom within 0.04 Å of its measured place."], "notes_on_the_results": {"notes": ["Relaxed Na₂ZnGe₂Se₆: space group I4/mcm, 22 atoms in the primitive cell, 26.29 Å³ per atom, 4.19 g/cm³", "Neighbours: Na has 8 Se (4 at 3.02 and 4 at 3.66 Å). Zn has 4 Se at 2.51 Å [ZnSe₄ tetrahedron, angles 97 to 116°]. Ge has 4 Se (2 at 2.38 and 2 at 2.45 Å) [GeSe₄ tetrahedron, angles 97 to 114°]. Se1 has 2 Ge at 2.45 Å (83° apart) and 4 Na at 3.66 Å. Se2 has 1 Ge at 2.38 Å, 1 Zn at 2.51 Å (Ge–Se–Zn 79°) and 2 Na at 3.02 Å. The shortest Zn–Ge distance is 3.12 Å, Ge–Ge 3.24 Å and Na–Ge 3.95 Å.", "Formation energy: −0.623 eV per atom, from bcc Na (space group Im-3m), hcp Zn (space group P6_3/mmc), Ge (space group Fd-3m) and trigonal Se (space group P3_121).", "Magnetism: no moments survive from a start with parallel spins.", "Band gap (optB88-vdW): 1.14 eV, indirect, from a point near k = (0.22, 0.22, 0) to the zone-boundary point k = (0, 0, 1). The least direct gap is 1.23 eV, at the zone-boundary point k = (0, 0, 1). Here k is in the reciprocal axes of the conventional cell."]}, "run_times": {"this_calculation": ["VASP, optB88-vdW single point, 2 runs (22 atoms): 54 s (9 k-points, spin-polarised, light settings) and 61 s (32 k-points) on 32 vCPUs (Intel Xeon).", "The learned potential PET-OMat, finite-difference Hessian to precondition DFT's relaxation (22 atoms): 13 s on 4 vCPUs (Intel Xeon).", "VASP, optB88-vdW relaxation (22 atoms, 9 k-points, 3 steps): 1.9 min on 32 vCPUs (Intel Xeon).", "VASP, optB88-vdW single point with band energies (22 atoms, 16 k-points, bands at 57 k-points): 3.8 min on 32 vCPUs (AMD EPYC).", "Together these used 4.1 vCPU-hours."]}}